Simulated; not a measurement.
{"formula": "La2Pt4AlSi3", "space_group": "P-4m2", "property": "Bader charges", "method": {"name": "r²SCAN, with Bader's analysis of the density", "program": "our DFT code", "known_error": "In our tests on over 100 crystals, our DFT code's and VASP's mean charges of an element differed by 0.01 e in the median, and by about 0.3 e at most, in perchlorates, where our DFT code's match a calculation with all the electrons."}, "notes": ["Sites are numbered by element in the order of the structure's list, and are given only where an element's atoms differ by 0.05 e or more.", "A Bader charge is not an oxidation state: in a salt it's usually smaller, and in an alloy it also counts how the atoms share the space.", "Our own script averages the atoms' charges, and gives any maximum of the density on a bond between two like atoms of a non-metal or metalloid to those atoms.", "Electrons between the atoms, as in an electride, count as an atom's unless the density has a maximum there.", "The values leave out spin–orbit coupling."], "structure": {"cell": {"a": 4.295, "c": 10.051}, "sites": [["La", "2g", 0, 0.5, 0.2516], ["Pt", "1a", 0, 0, 0], ["Pt", "1b", 0.5, 0.5, 0], ["Pt", "2g", 0, 0.5, 0.6301], ["Al", "1c", 0.5, 0.5, 0.5], ["Si", "1d", 0, 0, 0.5], ["Si", "2g", 0, 0.5, 0.8737]], "relaxed_in": "r²SCAN", "starting_structure": "a calculated one from the Alexandria database"}, "values": {"mean_charges_e": {"La": 1.63, "Pt": -1.77, "Al": 1.88, "Si": 0.65}, "charges_of_unlike_sites_e": {"Pt1": -1.23, "Pt2": -1.23, "Pt3": -2.32, "Si1": 0.49, "Si2": 0.73}, "mean_basin_volumes_Å3": {"La": 20.1, "Pt": 24.7, "Al": 6.8, "Si": 13.1}}, "ground_state": {"method": "r²SCAN", "program": "our DFT code", "energy_above_hull_meV_per_atom": 0, "magnetic_order": "none"}, "run_times": {"this_property": ["Our DFT code, r²SCAN single point with Bader charges (10 atoms, 486 k-points): 55 s on 4 vCPUs (AMD EPYC)."]}}